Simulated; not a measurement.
{"formula": "Al2CS", "space_group": "I-42d", "property": "point defect", "of": {"defect": "C vacancy"}, "method": {"name": "HSE06 supercell at one k-point, with the atoms held where r²SCAN left them after a search in PBEsol, and corrected for its size", "program": "VASP 6.6.1, with our DFT code for the band gap and the permittivities, and pydefect 0.10.1 for the correction", "known_error": "Seven anion vacancies' levels were 0.5 eV from measured ones on average."}, "notes": ["Charges from +4 to −2 were calculated, in a supercell of 64 atoms whose images lie 10.0 Å apart. There, at one mean-value k-point, away from Γ, VASP relaxed 18 defect structures with PBEsol, and then, with r²SCAN, the best at each charge that the defect held. A relaxation stops, often at its first step in the second functional, once it is predicted to gain under 4 meV more in the first or 8 meV in the second, and that gain is counted. One that runs out of steps may have up to 50 meV left. The size correction (after Kumagai and Oba) uses a static permittivity of 8.9 to 10.4 by axis.", "The remaining notes are on the crystal's structure and ground state.", "The gap in r²SCAN is typically 20 to 30% too narrow, by our tests."], "caution": "Some of these results are doubtful; see the notes after them.", "structure": {"cell": {"a": 5.015, "c": 9.68}, "sites": [["Al", "8d", 0.1762, 0.25, 0.125], ["C", "4a", 0, 0, 0], ["S", "4b", 0, 0, 0.5]], "relaxed_in": "r²SCAN", "starting_structure": "a calculated one from the Open Quantum Materials Database"}, "values": {"host_band_gap_eV": 2.52, "stable_charges": [2, 1, 0], "further_charges_may_be_stable": true, "transition_levels": [{"charges": "+2/+1", "above_valence_band_eV": 1.62, "below_conduction_band_eV": 0.9}, {"charges": "+1/0", "above_valence_band_eV": 1.84, "below_conduction_band_eV": 0.69}]}, "ground_state": {"method": "r²SCAN", "program": "our DFT code", "energy_above_hull_meV_per_atom": 0, "magnetic_order": "none"}, "notes_on_the_results": {"notes": ["VASP then ran HSE06 on four of the defect's structures and on the perfect cell, with the atoms held. Those are the states that were stable in r²SCAN or might become so, and the hybrid hasn't tested any other charge. The valence-band top is the perfect cell's highest level, moved by r²SCAN's step from its k-point to the true top, and the gap of 2.5 eV is HSE06's by our DFT code.", "As the Fermi level rises through the gap, the defect's charge goes from +2 to +1, then 0. (+2/+1) lies 1.62 eV above the valence-band top and 0.90 eV below the conduction-band bottom. (+1/0) lies 1.84 eV above the valence-band top and 0.69 eV below the conduction-band bottom. No negative state was found to be stable in the gap.", "Counting from the valence-band top, the study from r²SCAN's energies, in the same gap, has (+2/+1) at 1.64 eV; (+1/0) at 2.00 eV.", "At a charge of +2, its 4 nearest Al (at first 1.95 Å away) move about 0.2 Å outwards. At a charge of +1, with one unpaired electron and 70% of the atoms' spin on four Al and four C, its 4 nearest Al (at first 1.95 Å away) move about 0.1 Å outwards. At a charge of 0, its 4 nearest Al (at first 1.95 Å away) move about 0.05 Å outwards.", "The study in r²SCAN has these doubts, which the hybrid hasn't tested. With the Fermi level at the valence-band top, S on C's site and a distant vacancy of S together cost 2.7 eV less, so there this vacancy may turn into such a pair.", "The charge +1 is stable by only 0.11 eV, which is within this method's error, so it may not be stable at all. HSE06 often makes so wide a gap too narrow, by a few tenths of an eV or, in the widest, by over 2 eV, so levels may lie further from one edge or both than is given, and one just inside the true gap may be missed."]}, "run_times": {"this_property": ["Our DFT code, r²SCAN single point (8 atoms, 75 k-points): 3 s on 4 vCPUs (AMD EPYC 9R45).", "Our DFT code, HSE06 single point with band energies (8 atoms, 75 k-points, bands at 2 k-points): 16 s on 16 vCPUs (Intel Xeon).", "Our DFT code, r²SCAN single point with band energies (8 atoms, 147 k-points, bands at 4 k-points): 3 s on 4 vCPUs (AMD EPYC 9R45).", "Our DFT code, r²SCAN DFPT Γ-point phonons, permittivity and Born charges with their ground state (8 atoms, 128 k-points, further k-points of its own for the field's response): 12 s on 16 vCPUs (Intel Xeon).", "pydefect, finite-size charge corrections, 24 runs: 2 to 3 s each on 4 vCPUs, summing to 52 s.", "Its runs, timed or not, include those on the perfect crystal, and the semilocal search for the defect's structures."]}}